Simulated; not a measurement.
{"formula": "AgCd2(BO3)2", "space_group": "P-1", "property": "refractive index and optical absorption", "method": {"name": "r²SCAN by independent particles, moved to HSE06's gap, without excitons, local fields, phonons or spin–orbit coupling", "program": "our DFT code", "known_error": "We have no test on magnets, and in our tests on 54 other crystals with direct gaps over 1.2 eV, it missed the refractive index measured below the gap by 3% on average."}, "notes": ["The onsets share the error of HSE06's gap. We have no test on such magnets, and in our tests on 44 magnetic insulators of 3d metals HSE06 missed the measured gap by 0.7 eV on average.", "The remaining notes are on the crystal's structure and ground state.", "r²SCAN can choose the wrong magnetic order, or give one to a crystal that really has none."], "caution": "Some of these results are doubtful; see the notes after them.", "values": {"refractive_index_at_long_wavelengths": 2.04, "electronic_permittivity": 4.19, "refractive_index_at_589_nm": 2.83, "refractive_index_at_589_nm_by_polarisation": {"at 24° from b": 2.08, "at 49° from a": 2.8, "at 33° from c": 3.5}, "birefringence_at_long_wavelengths": 0.332, "birefringence_at_589_nm": 1.414, "abbe_number": null, "onset_of_direct_absorption_at_1_per_μm_eV": 2.08, "onset_above_band_gap_eV": 0.14, "onset_of_direct_absorption_at_10_per_μm_eV": 2.09, "direct_absorption_at_589_nm_per_μm": 15, "efficiency_of_an_ideal_solar_cell_0.5_μm_thick_by_direct_absorption_percent": 11.4}, "structure": {"cell": {"a": 4.824, "b": 5.493, "c": 5.985, "alpha": 96.72, "beta": 111.96, "gamma": 111.88}, "sites": [["Ag", "1a", 0, 0, 0], ["Cd", "2i", 0.4282, 0.6579, 0.2637], ["B", "2i", 0.2801, 0.7339, 0.7485], ["O", "2i", 0.1313, 0.5164, 0.8222], ["O", "2i", 0.2212, 0.9594, 0.7566], ["O", "2i", 0.4758, 0.2657, 0.3256]], "relaxed_in": "r²SCAN", "starting_structure": "a calculated one from the Alexandria database"}, "ground_state": {"method": "r²SCAN", "program": "our DFT code", "energy_above_hull_meV_per_atom": 50, "magnetic_order": "antiferromagnetic"}, "repeats": [{"of": "an absorption spectrum", "report": ["Where the record gives no value, any figure that this repeat has for it isn't a value either.", "Optical spectrum by independent particles, in VASP with r²SCAN, on the structure that r²SCAN relaxed in our DFT code, without excitons, local fields, phonons or spin–orbit coupling. It takes from our DFT code what the highest bands add to ε₁. VASP's own direct gap at our DFT code's k-point is 0.87 eV, against 0.86 in our DFT code. VASP's spectrum is moved to the first run's gaps in HSE06, which weren't repeated here.", "It gives: photon energy at which absorption reaches 1 per μm, 2.08 eV; height of the onset of absorption above the band gap, 0.14 eV; spread of the onset of absorption between polarisations, 0.00 eV; refractive index at 589 nm, 2.85; electronic permittivity by independent particles, 4.26; long-wave birefringence by independent particles, 0.330; limiting solar efficiency of a film 500 nm thick, 11.6%.", "What follows moves so much on a coarser k-mesh that VASP's result doesn't count as converged, and so it is set aside: absorption coefficient at 589 nm, 11.79 per μm (10.81 per μm on the coarser); birefringence at 589 nm, 1.502 (1.553 on the coarser).", "Its Kane energy, 0.09 eV, doesn't describe the edge, since other k-points absorb strongly just above the gap.", "A run of VASP's spectrum on a denser k-mesh didn't finish."]}], "notes_on_the_results": {"notes": ["Every transition is moved up by 1.22 eV, which makes the least direct gap 2.08 eV, as in HSE06. The band gap in HSE06 is 1.94 eV, and without phonons nothing is absorbed between the two.", "The transition across r²SCAN's least direct gap is weak: its Kane energy 2|p|²/m is 0.09 eV, as a mean over polarisations. No transition at that point up to 3.0 eV higher has a mean Kane energy of 1 eV. But absorption is strong just above that gap, so the transition across the least direct gap doesn't describe the edge.", "Up to 9 eV, the mean ε₂, smoothed by 0.1 eV, has peaks of 2.2 at 2.1 eV, 2.4 at 2.9 eV, 2.5 at 3.3 eV and 1.9 at 4.0 eV.", "Light of 589 nm lies above the direct gap, so the index there is the real part of a complex one, which we haven't tested and which can change fast with the wavelength. The mean index doesn't rise from 656 nm to 486, where it is 2.28 and 2.23, so it has no Abbe number.", "The mean indices, the absorption, its onsets and the efficiency are from n and k averaged over the three principal polarisations, whose permittivities are the eigenvalues of the complex tensor. The electronic permittivity is the mean of those eigenvalues in the static limit, and so needn't be the mean index squared. At 589 nm the three polarisations have indices of 2.10, 2.95 and 3.44, and coefficients 4πk/λ of 2.5, 8.1 and 34 per μm. The principal polarisations aren't all linear here, so their indices differ from those of linear ones, which give the birefringence. Where the polarisations differ much, a real film or powder can be far from their mean, depending on its grains' size and orientation.", "Sunlight (AM1.5G) offers 16.0 mA/cm² above the band gap of 1.94 eV, of which a film 500 nm thick on a mirror, with no reflection at its front, absorbs 7.6 by direct transitions. With only the radiative loss of a perfect absorber with that gap, a film's efficiency would be 11.4%. That is as uncertain as the absorption near the edge.", "The shift exceeds the gap that it corrects, so the strength of the absorption near the edge is uncertain. Where that absorption is strong, the index is uncertain too, even at long wavelengths. In a magnet one shift for all transitions is crude, and those within an ion's own shell, which colour many such crystals, are missing. Local fields, which are strong in a molecule or a molecular ion, would lower the index most along its bonds, and can halve the birefringence.", "The remaining notes are on the crystal's structure and ground state.", "Without a U, the gap in r²SCAN of a compound with moments on an open d shell can be several times too narrow."]}, "run_times": {"this_property": ["Our DFT code, HSE06 single point with band energies (22 atoms, 32 k-points, bands at 5 k-points, spin-polarised): 50 s on 16 vCPUs (Intel Xeon).", "Our DFT code, r²SCAN single point with independent-particle optics (22 atoms, 168 k-points, 161 bands, k·p interpolation between the k-points, spin-polarised): 2.4 min on 16 vCPUs (Intel Xeon).", "Our DFT code, r²SCAN single point with independent-particle optics (22 atoms, 168 k-points, 1 k-point for the optics, 28 empty bands, spin-polarised): 61 s on 16 vCPUs (Intel Xeon).", "Together these used 68 vCPU-minutes."]}}